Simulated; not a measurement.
{"formula": "KNiF3", "space_group": "Pm-3m", "property": "magnetic ground state among collinear orders", "method": {"name": "r²SCAN+U (U = 2.4 eV on Ni)", "program": "dft", "known_error": "On oxides and halides with a U in our tests, it told rightly whether a magnet has a net moment or is an antiferromagnet in 158 of 184, missed measured ordered moments by 0.3 μB on average, and gave an order to 10 of 11 that really have none. Its competing phases and elements may have used one too. Put on one zero, their energies agreed within 0.13 meV per atom in nine of ten, but about one magnetic run in fifty ended in another state."}, "notes": ["The moments are spins alone, and a site's is that within a sphere whose radius is about 0.4 of its atom's shortest bond.", "In our tests on five chlorides and bromides, the gap in r²SCAN with a U was up to 1.5 eV too narrow. We have tested no fluoride, whose gap may be several eV too narrow."], "caution": "Some of these results are doubtful; see the notes after them.", "values": {"magnetic_order": "antiferromagnetic", "kind_of_order_is_decided_in_this_method": true, "net_moment_μB_per_formula_unit": 0.0, "site_moments_μB": {"Ni": [1.74, -1.74]}, "list_of_orders": [{"order": "the ground state's order (spins opposed in all of the Ni–Ni pairs at 4.02 Å)", "energy_meV_per_magnetic_atom": -72}, {"order": "spins opposed in 2/3 of the Ni–Ni pairs at 4.02 Å", "energy_meV_per_magnetic_atom": -50}, {"order": "spins opposed in 1/3 of the Ni–Ni pairs at 4.02 Å", "energy_meV_per_magnetic_atom": -26}, {"order": "parallel spins", "energy_meV_per_magnetic_atom": 0}]}, "structure": {"cell": {"a": 4.016}, "sites": [["K", "1a", 0, 0, 0], ["Ni", "1b", 0.5, 0.5, 0.5], ["F", "3c", 0, 0.5, 0.5]], "relaxed_in": "r²SCAN+U (U = 2.4 eV on Ni)", "starting_structure": "a measured one from the Crystallography Open Database"}, "measured": ["The measured magnetic order is antiferromagnetic, in a G-type pattern (quoted by Kholid et al., Nature Communications, 2023).", "A real order can be non-collinear, or repeat over a longer distance than any of the few arrangements that are calculated."], "ground_state": {"method": "r²SCAN+U", "program": "dft", "energy_above_hull_meV_per_atom": 0}, "notes_on_the_results": {"notes": ["By their coarse meshes of k-points, the list's energies can be several meV off.", "Learned potentials relaxed some other structures of this formula and put them higher, and DFT didn't calculate them, so one may still be lower.", "Spins are opposed in all of the Ni–Ni pairs at 4.02 Å and in none at 5.68 Å. The spins form alternating (111) layers, 2.3 Å apart. The pairs that F bridges at over 140° are Ni–F–Ni at 4.02 Å (180°), all opposed.", "This is the lowest state found from five collinear starts. The list's distances and energies, per Ni, are from rougher runs with fewer k-points, on the structure relaxed from parallel spins. With the full k-points, and relaxed only where that promised a gain, this state lies 72 meV per Ni below parallel spins. Relaxing this order promised next to no gain, so its structure is the one to which the parallel start relaxed. The list leaves out the state without moments, which lies at +2314."]}}